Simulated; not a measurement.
{"formula": "Bi2Ge2S5", "space_group": "P-3m1", "property": "point defect", "of": {"defect": "S vacancy", "site": ["S", "1a", 0, 0, 0]}, "method": {"name": "DD-RSH-CAM supercell at one k-point, with the atoms held where r²SCAN+rVV10 left them after a search in PBEsol, and corrected for its size", "program": "VASP 6.6.1, with our DFT code for the band gap and the permittivities, and pydefect 0.10.1 for the correction", "known_error": "Seven anion vacancies' levels were 0.2 eV from measured ones on average."}, "notes": ["A shallow level's depth isn't the hybrid's own, since the model takes its mass and permittivity from the study in r²SCAN.", "The remaining notes are on the crystal's structure and ground state.", "The ground state's two gaps alone don't show whether spin–orbit coupling has inverted the bands.", "Without spin–orbit coupling, the gap in r²SCAN+rVV10 of a compound of Pb, Bi or Po can be far wider than the real one, as it is in PbTe and Bi₂Te₃.", "With spin–orbit coupling a gap in r²SCAN+rVV10 is usually too narrow, unless the bands are inverted, so it needn't be nearer the real one than the gap without."], "caution": "Some of these results are doubtful; see the notes after them.", "values": {"host_band_gap_eV": 0.78, "stable_charges": [2, 1, 0], "further_charges_may_be_stable": true, "transition_levels": [{"charges": "+2/+1", "above_valence_band_eV": 0.78, "below_conduction_band_eV": 0.0, "kind": "shallow donor"}, {"charges": "+1/0", "above_valence_band_eV": 0.78, "below_conduction_band_eV": 0.0, "kind": "shallow donor"}]}, "structure": {"cell": {"a": 3.925, "c": 15.657}, "sites": [["Bi", "2c", 0, 0, 0.3154], ["Ge", "2d", "1/3", "2/3", 0.0971], ["S", "1a", 0, 0, 0], ["S", "2d", "1/3", "2/3", 0.4099], ["S", "2d", "1/3", "2/3", 0.8074]], "relaxed_in": "r²SCAN+rVV10", "starting_structure": "a calculated one, made by putting other elements into a structure from the Materials Project or the Crystallography Open Database and relaxing it with the learned potential PET-OMat"}, "ground_state": {"method": "r²SCAN+rVV10", "program": "our DFT code", "energy_above_hull_meV_per_atom": 85, "magnetic_order": "none"}, "notes_on_the_results": {"notes": ["By its imaginary polar vibration the perfect crystal would distort at 0 K, and these numbers are for the undistorted form.", "Charges from +2 to 0 were calculated, in a supercell of 63 atoms whose images lie 10.4 Å apart. There, at one mean-value k-point, away from Γ, VASP relaxed nine defect structures with PBEsol, and then, with r²SCAN+rVV10, the best at each charge that the defect held. A relaxation stops, often at its first step in the second functional, once it is predicted to gain under 4 meV more in the first or 8 meV in the second, and that gain is counted. One that runs out of steps may have up to 50 meV left. The size correction (after Kumagai and Oba) uses a static permittivity taken as 18 to over 200 by axis. In our DFT code's perturbation theory with r²SCAN a polar vibration is imaginary, at 100i cm⁻¹, so the crystal has no static permittivity of its own, and that vibration is taken as real and very soft. Of three sites it is on the one that is lowest at a charge of +2, by 0.16 and 0.22 eV in PBEsol. Its other charges were started only there, and on another site its levels may differ.", "VASP then ran DD-RSH-CAM on two of the defect's structures and on the perfect cell, with the atoms held. Those are the states that were stable in r²SCAN or might become so, and the hybrid hasn't tested any other charge. The valence-band top is the perfect cell's highest level, moved by r²SCAN's step from its k-point to the true top, and the gap of 0.8 eV is DD-RSH-CAM's by our DFT code. These values leave out spin–orbit coupling, which narrows the ground state's gap by 0.34 eV. DD-RSH-CAM's share of exact exchange falls from 100% at short range to 6% at long range, which is the inverse of the crystal's electronic permittivity, and is half way between at 0.4 Å.", "As the Fermi level rises through the gap, the defect's charge goes from +2 to +1, then 0. (+2/+1) is shallow: no deeper state of its electron was found, and a hydrogen-like model with a calculated band mass of 0.25 free-electron masses binds it by under 0.01 eV. (+1/0) is shallow: no deeper state of its electron was found, and a hydrogen-like model with a calculated band mass of 0.25 free-electron masses binds it by under 0.01 eV. No negative state was found to be stable in the gap.", "Counting from the valence-band top, the study from r²SCAN+rVV10's energies, in HSE06's gap of 1.0 eV, has (+2/+1) shallow, under 0.01 eV from the conduction-band bottom by a hydrogen-like model; (+1/0) shallow, under 0.01 eV from the conduction-band bottom by a hydrogen-like model.", "At a charge of +2, its 6 nearest Ge (at first 2.73 Å away) move about 0.05 Å outwards.", "In DD-RSH-CAM some of the charge is in a band at a charge of +1, so that state is left out.", "No run was made at a negative charge, since the search stops where PBEsol shows no level of the defect's own for more electrons, so such a state isn't ruled out.", "These further numbers aren't settled. A state at a charge of +1 isn't counted, since some of the charge is in a band. If it is counted, then by DD-RSH-CAM's own states, at +2 and +1, (+2/+1) lies 1.10 eV inside the conduction band. The energy of so spread an electron depends on the cell. At its one k-point, the perfect crystal's lowest empty level lies 0.60 eV above the conduction-band bottom, and the electron gains up to 0.10 eV by exchange with itself."]}, "run_times": {"this_property": ["Our DFT code, r²SCAN DFPT permittivity and Born charges with their ground state (9 atoms, 225 k-points, 1,152-point k-mesh for the density and further k-points of its own for the field's response): 44 s on 16 vCPUs (AMD EPYC).", "Our DFT code, RPA@r²SCAN dielectric matrix at one q-point with its ground state (9 atoms, 4 k-points, 871 empty bands, 150 eV screening cutoff): 14 s on 16 vCPUs (Intel Xeon).", "Our DFT code, DD-RSH-CAM single point (9 atoms, 98 k-points): 37 s on 16 vCPUs (AMD EPYC).", "Our DFT code, DD-RSH-CAM's screened stand-in single point with band energies (9 atoms, 98 k-points, bands at 3 k-points): 83 s on 16 vCPUs (AMD EPYC).", "Our DFT code, r²SCAN single point (9 atoms, 72 k-points): 7 s on 4 vCPUs (Intel Xeon Platinum 8375C).", "Our DFT code, r²SCAN single point (9 atoms, 225 k-points): 8 s on 4 vCPUs (AMD EPYC).", "Our DFT code, r²SCAN single point with band energies, 4 runs (9 atoms, 144 k-points): from 4 s (bands at 4 k-points) to 16 s (bands at 96 k-points) on 4 vCPUs (AMD EPYC), summing to 36 s.", "Our DFT code, HSE06 single point with band energies (9 atoms, 98 k-points, bands at 3 k-points): 64 s on 16 vCPUs (AMD EPYC).", "Our DFT code, r²SCAN DFPT Γ-point phonons, permittivity and Born charges with their ground state (9 atoms, 144 k-points, 972-point k-mesh for the density and further k-points of its own for the field's response): 3.7 min on 4 vCPUs (AMD EPYC 9R45).", "pydefect, finite-size charge corrections, 9 runs: 2 to 5 s each on 4 vCPUs, summing to 32 s.", "Its runs, timed or not, include those on the perfect crystal, and the semilocal search for the defect's structures."]}}